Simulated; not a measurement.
{"formula": "WF5", "space_group": "C2/c", "property": "orbital make-up of the electronic states", "method": {"name": "r²SCAN+U+rVV10 (U = 3 eV on W), with Löwdin's projections of the states", "program": "our DFT code", "known_error": "In our tests on eleven compounds of Cr to Ni, VASP's U, which acts on other orbitals than our DFT code's, gave the d states 1 to 9 points more of the valence edge, in one made the lowest empty state another band's, and moved the d states' centre up by up to 0.4 eV and the anion's p down by up to 0.6 in the five where those were compared, while another choice of orbitals often changes a share by 10 to 60% of itself."}, "notes": ["Our DFT code projects the states on free atoms' orbitals, made orthogonal by Löwdin's method, and our own script averages over energy, so counts and shares are approximate.", "A shell's centre is the mean energy of the middle 80% of its filled states, over all its element's atoms, and its marks are the means around their 10% and 90% points. Its count includes its share of the bonds, so a formally empty shell has one too.", "What a shell has below the lowest energy that is counted, as in the 2s bands of N, O and F, is left out, so its count can be short.", "Energies are from the valence-band top, and states are counted down to −12 eV. A shell may have gaps between its marks, so its centre is a mean and needn't be a level. Weight in a distant band can pull a mark far out, and the centre too.", "The U lowers the filled states of the shell that it acts on and raises the empty ones, so these figures depend on its size.", "The shares of the highest filled and the lowest empty state are means over any states that are degenerate with them. Those within 0.3 eV can differ, since a flatter band nearby can outweigh that state.", "The rest of the states lies in shells that aren't named, such as most elements' outer s, or in no orbital, as between the atoms. Most metals' empty p shells aren't projected on, so their neighbours' counts and shares take in part of that weight.", "These states are calculated without spin–orbit coupling, which would split W 5d.", "The remaining notes are on the crystal's structure and ground state.", "The magnetic orders were compared without spin–orbit coupling, which is strong on W, and can change which is lowest.", "r²SCAN+U+rVV10 can choose the wrong magnetic order, or give one to a crystal that really has none.", "A U can give moments to a compound with one d electron that really has none, as it does the metal SrVO₃, and VO₂, whose ions really pair."], "caution": "The crystal's structure or ground state is in some doubt; see the notes after the results.", "values": {"filled_shells": {"W 5d": {"electrons_per_atom": 2.9, "centre_eV": -5.51, "lower_mark_eV": -7.9, "upper_mark_eV": -0.2}, "F 2p": {"electrons_per_atom": 5.5, "centre_eV": -4.93, "lower_mark_eV": -7.2, "upper_mark_eV": -3.4}}, "shares_within_0.3_eV_of_the_valence_band_top_percent": {"W 5d": 56, "F 2p": 41, "the rest": 3}, "shares_within_0.3_eV_of_the_conduction_band_bottom_percent": {"W 5d": 75, "F 2p": 23, "the rest": 2}, "shares_of_the_highest_filled_state_percent": {"W 5d": 56, "F 2p": 41, "the rest": 3}, "shares_of_the_lowest_empty_state_percent": {"W 5d": 76, "F 2p": 22, "the rest": 2}, "other_spins_edge_below_the_valence_band_top_eV": 3.13, "other_spins_edge_above_the_conduction_band_bottom_eV": 0.48, "top_and_bottom_have_opposite_spins": false}, "structure": {"cell": {"a": 9.582, "b": 4.77, "c": 7.531, "beta": 113.71}, "sites": [["W", "4a", 0, 0, 0], ["F", "4e", 0, 0.1538, 0.25], ["F", "8f", 0.0956, 0.3183, 0.9558], ["F", "8f", 0.1934, 0.1394, 0.6391]], "relaxed_in": "r²SCAN+U+rVV10 (U = 3 eV on W)", "starting_structure": "a calculated one from the Materials Project"}, "ground_state": {"method": "r²SCAN+U+rVV10", "program": "our DFT code", "energy_above_hull_meV_per_atom": 56, "magnetic_order": "ferromagnetic", "kind_of_order_is_decided_in_this_method": false}, "notes_on_the_results": {"notes": ["The remaining notes are on the crystal's structure and ground state.", "The crystal's relaxation moved far from the starting structure.", "Another structure of this formula, one built by analogy with a form of MoF₅, in space group C2/m, lies 53 meV per atom below the crystal.", "The magnetic order is undecided, since the lowest states are too close to rank with confidence.", "The gap depends on the order: in r²SCAN+U+rVV10 and on the same k-points, another state, with opposed spins and no net moment, has a gap that is 0.06 eV wider.", "The electrons with a U may settle in several states, and this is the lowest that a search found in this cell.", "The gap in r²SCAN+U+rVV10 may be too narrow, but a U on Mo or W can also open a gap in a crystal that is really a metal."]}, "run_times": {"this_property": ["Our DFT code, r²SCAN+U+rVV10 single point with density of states (12 atoms, 6×6×6 k-mesh, 13×13×13 k-mesh for the density of states, spin-polarised): 60 s on 16 vCPUs (AMD EPYC)."]}}